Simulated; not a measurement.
{"material": "A free film of rutile (P4₂/mnm) TiO2 with (100) faces, 2 layers of cations thick, at its crystal's own lattice, bare", "series": ["A free film of rutile (P4₂/mnm) TiO2 with (100) faces, at its crystal's own lattice, bare. What changes is the thickness.", "A free film of a compound in the phase rutile (P4₂/mnm) with (100) faces, 2 layers of cations thick, at its crystal's own lattice, bare. What changes is the compound."], "method": "Plane-wave PAW DFT in VASP 6.6.1, with static nuclei and a 600 eV cutoff, on a neutral periodic film of Ti2O4 with 14 Å of vacuum and a dipole correction. It was cut from the crystal's r²SCAN+rVV10 structure (indexed on a cell of 4.584, 4.584 and 2.951 Å at 90.0°, 90.0° and 90.0°), with a face of 2.951 × 4.584 Å at 90.0°. Energies are on a 3×2 k-mesh that is shifted off Γ. Levels are on a 4×4 one with Γ, which can miss a band's edge, and so are HSE06's energies, as differences from r²SCAN+rVV10's. One-shot HSE06 is HSE06's energy and levels on r²SCAN+rVV10's orbitals, without self-consistency. There is no vibrational energy, substrate or electrode. The learned potential PET-MAD, with an electrostatic term of ours, relaxed 129 arrangements of a face on 1 cut between the layers of cations, with the inside held, and then 16 whole films. It also relaxed 1 start made from the forms that like films take at another thickness or strain, in a smaller cell or in a like compound. With steps from PET-MAD, r²SCAN+rVV10 relaxed 3 structures, and this is the lowest. The others ended +0.10 and +0.10 eV from it. One that only DFT keeps may have little or no barrier against leaving its phase. No larger cell was searched, and no other phase unless this film or a like one fell into it. Every atom was free, with no symmetry. The other functionals' values are single points on that structure and on its crystal's. By our own marks, a film keeps its phase if at most a twentieth of its middle layers' bonds break, as few are new, and as vectors they lie within 0.35 Å of the crystal's on average. A bond that moves by over 1.2 Å counts as broken.", "known_errors": ["r²SCAN+rVV10's bare surface energies, as means over Wulff shapes, against 17 measured on oxides, nearly all by calorimetry on powders: 28% off on average (our mark is 25%), and 7 are too large in size; the changes between them are 79% off (mark 50%), and 37 of 49 go the right way. This missed our marks. The measurements disagree too: monoclinic ZrO2 has 3.45 J/m² by its heat of solution (Radha et al., 2009), and 1.93 by that of adsorbing water (Drazin and Castro, 2015).", "r²SCAN+rVV10's shifts of the outer atoms, against 18 from diffraction on TiO2, Al2O3, MgO and ZnO: 64% off on average (our mark is 40%), and 12 are too large in size; 16 of 18 have the right sign. This missed our marks.", "The crystals' ionisation energies in HSE06, one-shot or self-consistent, against 9 from photoemission on oxides and GaN: 7% off on average (our mark is 10%), and 3 are too large in size; the changes between them are 71% off (mark 50%), and 24 of 27 go the right way. This missed our marks.", "A search with twice the effort, from another seed, found a lower form, by over 0.02 J/m², in 0 of 40 bare films that keep their phase. The largest gain was 0.00 J/m², or 0% of their mean surface energy.", "The records give the forms so found, but a film with no such start may have missed as much.", "In PBEsol, Quantum ESPRESSO's energies for each area differ from VASP's by 1.1% on average, in 82 of our bare films.", "On average over the 83 of our bare TiO2 films that had both, one-shot HSE06 differs from self-consistent HSE06 by 1.2% in the energy for each area, -0.04 eV (-0.4%) in the ionisation energy and +0.40 eV (+10.1%) in the gap.", "All these functionals put the anatase, brookite and α-PbO₂-type crystals under rutile, but calorimetry has the first two 27 and 7 meV per cation over it (Ranade et al., 2002), so comparisons of TiO2's phases are biased against rutile."], "doubts": ["Some of these results are doubtful; see the notes after them."], "thickness_at_the_crystal's_density_nm": 0.46, "r²SCAN+rVV10_phase": "Of the 6 bonds that its middle has as cut, it has broken 0, and it has made 0 new. As vectors they lie 0.71 Å from the crystal's. The coordination there is 4.1. So it has left its phase, as it was cut.", "energies": {"about": "The film's energy over that of its crystal, for the area of its two faces, so it's their mean.", "excess_energy_J_per_m2": {"r²SCAN+rVV10": 1.024, "r²SCAN": 0.814, "PBEsol": 0.705, "LDA": 0.971, "one-shot HSE06": 0.682, "HSE06": 0.692, "spread_as_percent_of_the_main_value": 33}, "the_compound's_usual_phase": "rutile (P4₂/mnm)", "the_film's_energy_over_that_phase's_crystal_meV_per_cation": {"r²SCAN+rVV10": 864.2, "r²SCAN": 687.2, "PBEsol": 594.9, "LDA": 819.5, "one-shot HSE06": 575.5, "HSE06": 584.1}}, "r²SCAN+rVV10_stress": {"about": "The film's stress beyond its crystal's, as the mean of its two faces. It's positive where a face would shrink, and x is along the cell's first axis.", "excess_stress_N_per_m": {"xx": 1.36, "yy": 1.48, "xy": 0.03}}, "levels_eV": {"the_top's_vacuum_over_the_bottom's": {"r²SCAN+rVV10": 0.0, "r²SCAN": 0.0, "PBEsol": 0.0, "LDA": 0.0, "HSE06": 0.0}, "about_the_edges": "Against the vacuum beside each face. The film's own edges are its last filled and first empty levels, wherever in the film they lie.", "the_film's_own_edges": {"r²SCAN+rVV10": {"top": {"ionisation_energy": 9.06, "electron_affinity": 5.09}, "bottom": {"ionisation_energy": 9.06, "electron_affinity": 5.09}, "gap": 3.97}, "one-shot HSE06": {"top": {"ionisation_energy": 9.76, "electron_affinity": 4.24}, "bottom": {"ionisation_energy": 9.76, "electron_affinity": 4.24}, "gap": 5.52}, "HSE06": {"top": {"ionisation_energy": 9.85, "electron_affinity": 4.69}, "bottom": {"ionisation_energy": 9.85, "electron_affinity": 4.69}, "gap": 5.16}}}, "r²SCAN+rVV10_structure": {"about": "Coordinations are Hoppe's effective ones, with their weighted bond lengths. An anion's charge is Bader's, with its hydrogens'. A face's anions are those down to 1.2 Å under its outer layer of cations.", "space_group_within_0.05_A": "Pmn2_1", "its_cut_leaves_two_like_faces": true, "the_crystal": {"coordination": 6.0, "bond_A": 1.954, "bader_charge_e": 2.37, "anions": ["4 O on 3 cations at 1.95 Å, -1.18 e"]}, "layers_of_cations_from_the_top": {"coordination": [4.1, 4.1], "bond_A": [1.869, 1.869], "bader_charge_e": [2.26, 2.26]}, "spacings_between_them_A": [1.981], "their_changes_from_the_crystal's_percent": [-13.6], "each_face's_anions_and_any_foreign_ones_inside": {"top": ["1 O on 2 cations at 1.82 Å, -1.04 e", "1 O on 3 cations at 2.02 Å, -1.22 e"], "bottom": ["1 O on 2 cations at 1.82 Å, -1.04 e", "1 O on 3 cations at 2.02 Å, -1.22 e"]}, "cell_A": [[2.951, 0.0, 0.0], [0.0, 4.584, 0.0], [0.0, 0.0, 18.1]], "fractional_positions": {"O": "0.9962 0.6434 0.6130; 0.4961 0.2365 0.5233; 0.9960 0.7365 0.4768; 0.4960 0.1429 0.3870", "Ti": "0.4962 0.6158 0.5547; 0.9960 0.1158 0.4453"}}, "notes_on_the_results": {"doubts": ["This film has left the phase that it was cut from, so its values are those of what it became, and its energy for each area isn't that phase's surface energy. "]}, "run_times": ["a crystal's r²SCAN+rVV10 relaxation in VASP, with steps from PET-MAD, 2 runs (6 atoms): 218 to 370 s each on 8 vCPUs (AMD EPYC, Intel Xeon).", "a search of the faces with the learned potential PET-MAD, 2 runs (6 atoms): 73 to 102 s each on 16 vCPUs (AMD EPYC).", "a film's r²SCAN+rVV10 relaxation in VASP, with steps from PET-MAD, 3 runs (6 atoms): 108 to 301 s each on 8 vCPUs (AMD EPYC).", "relaxations with the learned potential PET-MAD (6 atoms): 19 s on 8 vCPUs (AMD EPYC).", "a film's single points in VASP, in r²SCAN+rVV10, r²SCAN, PBEsol and the LDA, with Bader's charges by critic2 (6 atoms): 151 s on 8 vCPUs (Intel Xeon).", "a film's one-shot HSE06 single point in VASP, after one in r²SCAN+rVV10 (6 atoms): 109 s on 8 vCPUs (Intel Xeon).", "a film's HSE06 single point in VASP, after one in r²SCAN+rVV10 (6 atoms): 429 s on 16 vCPUs (AMD EPYC).", "a crystal's single points in VASP, in r²SCAN+rVV10, r²SCAN, PBEsol and the LDA, with Bader's charges by critic2, 2 runs (6 atoms): 78 to 170 s each on 8 vCPUs (AMD EPYC, Intel Xeon).", "a crystal's one-shot HSE06 single point in VASP, after one in r²SCAN+rVV10, 2 runs (6 atoms): 182 to 351 s each on 8 vCPUs (AMD EPYC).", "a crystal's HSE06 single point in VASP, after one in r²SCAN+rVV10 (6 atoms): 1,736 s on 16 vCPUs (AMD EPYC).", "a crystal's HSE06 single point in VASP, after one in r²SCAN+rVV10 (6 atoms): 2,179 s on 32 vCPUs (AMD EPYC).", "a crystal's r²SCAN+rVV10 relaxation in VASP, with steps from PET-MAD, 2 runs (12 to 24 atoms): 394 to 976 s each on 16 vCPUs (AMD EPYC, Intel Xeon)."]}